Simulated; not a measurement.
{"formula": "SrCa2SnH2", "space_group": "Cmcm", "property": "relaxed structure and formation energy", "method": {"name": "r²SCAN", "program": "dft", "known_error": "On compounds other than oxides and halides in our tests, it missed measured formation enthalpies by 0.06 eV per atom and volumes by 1.6% on average. Its competing phases and elements may have used any of our builds. Put on one zero, their energies agreed within 0.13 meV per atom in nine of ten, but about one magnetic run in fifty ended in another state."}, "notes": ["A learned potential took the relaxation's first steps, and DFT finished it. No distortion of lower symmetry was looked for, except any that an order of spins or orbitals brings, so the crystal may be unstable against one.", "The values with spin–orbit coupling rest on a further run, with no atom moved. All the others leave it out.", "The hull is built from a list of measured and predicted phases of these elements, in the same method. Most of those were relaxed by a learned potential and then loosely by DFT, which in a few left the potential's cell as it was.", "The formation energy leaves out zero-point energy, which matters with so much hydrogen.", "The formation energy is relative to fcc Sr (ferromagnetic in r²SCAN, unlike the real metal; the moments lower that metal by about 8 meV per Sr atom), fcc Ca, grey Sn and H₂ molecules.", "Our list of phases has no other structure of this formula, so none was compared."], "caution": "Some of these results are doubtful; see the notes after them.", "values": {"formation_energy_eV_per_atom": -0.724, "energy_above_hull_meV_per_atom": 18, "cohesive_energy_eV_per_atom": 3.04, "band_gap_eV": 0.32, "gap_is_direct": true, "least_direct_gap_eV": 0.32, "density_g_per_cm3": 3.4, "volume_Å3_per_atom": 23.51, "magnetic_order": "none", "formation_energy_with_spin_orbit_eV_per_atom": -0.724, "band_gap_with_spin_orbit_eV": 0.29, "least_direct_gap_with_spin_orbit_eV": 0.29, "dimensions_of_bonding": 3, "is_polar": false, "nearest_neighbours_Å": {"Ca–H": 2.22, "Sr–H": 2.41, "Ca–Sn": 3.35}, "neighbours": {"Sr": "4 H at 2.41 Å and 2 Sn at 3.52 Å (Sn–Sr–Sn 99°) [SrH₄, all to one side, with angles of 68, 72 and 109°]", "Ca": "2 H at 2.22 Å (74° apart), 4 Sn (2 at 3.35, 1 at 3.63 and 1 at 3.89 Å), 3 Ca (1 at 3.56 and 2 at 3.67 Å) and 4 Sr (1 at 3.70, 1 at 3.77 and 2 at 3.79 Å)", "Sn": "8 Ca (4 at 3.35, 2 at 3.63 and 2 at 3.89 Å) and 2 Sr at 3.52 Å", "H": "2 Ca at 2.22 Å and 2 Sr at 2.41 Å [HCa₂Sr₂ tetrahedron]"}, "shortest_distances_of_other_pairs_Å": {"Sr–Sr": 3.88}, "lowest_mixture_of_other_formulas": [{"formula": "Ca3SnH2", "space_group": "Cmcm", "share_of_atoms": 0.5, "formation_energy_eV_per_atom": -0.749, "structure_is_from": "the Materials Project"}, {"formula": "SrH2", "space_group": "Pnma", "share_of_atoms": 0.25, "formation_energy_eV_per_atom": -0.661, "structure_is_from": "the Materials Project"}, {"formula": "SrCaSn", "space_group": "Pnma", "share_of_atoms": 0.25, "formation_energy_eV_per_atom": -0.808, "structure_is_from": "the Materials Project"}], "energy_above_that_mixture_meV_per_atom": 18}, "structure": {"cell": {"a": 8.922, "b": 11.808, "c": 5.355}, "sites": [["Sr", "4c", 0, 0.1191, 0.25], ["Ca", "8g", 0.1996, 0.394, 0.25], ["Sn", "4c", 0, 0.6871, 0.25], ["H", "8e", 0.1595, 0, 0]], "relaxed_in": "r²SCAN", "before_relaxation": {"source": "a calculated one from the Open Quantum Materials Database", "space_group": "Cmcm", "cell": {"a": 8.892, "b": 11.768, "c": 5.358}, "sites": [["Sr", "4c", 0, 0.1186, 0.25], ["Ca", "8g", 0.1994, 0.3931, 0.25], ["Sn", "4c", 0, 0.6872, 0.25], ["H", "8e", 0.1609, 0, 0]]}}, "notes_on_the_results": {"notes": ["With a gap as narrow as this crystal's, r²SCAN can put the wrong valley lowest, as it does in Ge.", "Through its 4 H, Sr shares edges with 2 Sr. That count leaves out Ca and Sn.", "No moments survive from a start with parallel spins.", "The band gap is direct, at Γ.", "Spin–orbit coupling changes the gap by at most a third, and on average narrows the direct gaps by under a third of the least one, so the bands are taken not to be inverted by it.", "In r²SCAN, a gap as narrow as this crystal's is often half the real one, or less."]}, "run_times": {"relaxation_and_ground_state": ["The learned potential PET-MAD, first guess at the structure, which DFT may not use (12 atoms): 14 s on 4 vCPUs (Intel Xeon).", "r²SCAN single point, 5 runs (12 atoms): from 4 s (48 k-points) to 26 s (45 k-points, spin-polarised) on 4 vCPUs, summing to 68 s.", "r²SCAN relaxation (12 atoms, 72 k-points, 6 steps): 8 s on 16 vCPUs (Intel Xeon).", "r²SCAN single point with band energies (12 atoms, 90 k-points, bands at 102 k-points): 8 s on 16 vCPUs (Intel Xeon).", "r²SCAN single point with band energies (12 atoms, 90 k-points, bands at 4 k-points): 7 s on 4 vCPUs (AMD EPYC).", "r²SCAN+SOC single point with band energies, 2 runs (12 atoms, 48 k-points): 10 s (with a search for the band edges over many further k-points) and 15 s (bands at 12 k-points) on 16 vCPUs.", "Together these used 17 vCPU-minutes."]}}